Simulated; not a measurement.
{"formula": "Cu2HfAl", "space_group": "Fm-3m", "property": "plasma frequency and Fermi velocity", "method": {"name": "r²SCAN", "program": "The DFT code and BoltzTraP2 26.3.1", "known_error": "In our tests on 28 metals, its plasma frequencies missed the measured ones by 13% in the median and were mostly too high, most of all in the magnets Fe and FeSn, at 1.7 and 2.6 times the measured."}, "notes": ["BoltzTraP2 interpolated the bands from 120 irreducible k-points. The sums over the Fermi surface are at 300 K, without spin–orbit coupling. The plasma frequency is Drude's, unscreened. All electrons are taken to have one mean free path λ, which isn't calculated. Correlations that make electrons heavier are left out."], "structure": {"cell": {"a": 6.16}, "sites": [["Cu", "8c", 0.25, 0.25, 0.25], ["Hf", "4a", 0, 0, 0], ["Al", "4b", 0.5, 0.5, 0.5]], "relaxed_in": "r²SCAN", "starting_structure": "a calculated one from the Materials Project"}, "values": {"plasma_frequency_eV": 5.9, "rms_fermi_velocity_1e5_m_per_s": 8.33, "resistivity_times_mean_free_path_1e-16_ohm_m2": 11.8}, "ground_state": {"method": "r²SCAN", "program": "dft", "energy_above_hull_meV_per_atom": 14, "magnetic_order": "none"}, "run_times": {"this_property": ["r²SCAN single point with band energies, 3 runs (4 atoms, 9×9×9 k-mesh): from 6 s (bands at 56 k-points) to 7 s (bands at 120 k-points) on 4 vCPUs, summing to 19 s.", "BoltzTraP2, band interpolation and Boltzmann transport, 2 runs (4 atoms, 2 bands): 7 s (56 irreducible k-points) and 8 s (120 irreducible k-points) on 4 vCPUs (Intel Xeon).", "Together these used 2.3 vCPU-minutes."]}}